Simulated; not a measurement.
{"material": "amorphous HfO₂", "defect": "interstitial H", "method": "These results are calculated by density functional theory, in the hybrid HSE06 unless a key names another functional. The film is modelled by 6 periodic cells, with no surface, which were chosen from 12 for a low energy and a wide gap. First the learned potential PET-MAD-S 1.6 quenched them from the melt at about 70 K/ps, with springs to keep hot anions from pairing. r²SCAN then aged each by keeping whichever of over 100 local disturbances lowered it, and r²SCAN+rVV10 relaxed it to zero stress. Plain r²SCAN then relaxed its atoms once more. Each site is a random hollow of a cell. The film only relaxes about the defect, and isn't melted or annealed with it, so an impurity that was there during growth may be bonded otherwise. The search can move the defect by a bond or more, and to another place at each charge. Our plane-wave PAW DFT code relaxed each charge at fixed volume and spin, first in r²SCAN (500 eV) from distorted starts and from the neighbouring charges' structures, and then in HSE06 (450 eV) from the best of those, at Γ. Spin–orbit coupling and zero-point motion are left out. Charged cells have Kumagai and Oba's correction, and vertical levels that of Gake et al., both in our own code, with the film's dielectric constants from perturbation theory in r²SCAN, at Γ in one to three of its cells.", "known_error": "In our tests, mostly on vacancies, H and main-group guests in oxides and nitrides, a site's thermodynamic level in HSE06 moved by 0.05 eV in VASP at the same structures (root mean square), by 0.2 in a cell four times as large, and by 0.2 with 60% more starts, which moved a mean of six sites by 0.1. Most hardly moved, and a few by 1 eV or more. Those starts moved HSE06's vertical levels by 0.4 eV, and formation energies in both HSE06 and r²SCAN by 0.2, apart from two sites in Si₃N₄. Where we compared them, HSE06's gaps of such cells lay from about 1.5 eV under measured ones (SiO₂ and AlN) to about 1 over (Nb₂O₅), so whether a level near an edge is in a real film's gap isn't settled.", "check_against_measurements": "In HSE06, eleven vertical levels in amorphous oxides were 0.9 eV from measured absorption, photoemission and detrapping energies (root mean square), which misses our bar of 0.6, though an absorption also has the attraction that these leave out. The error in a change was 1.2 eV, against 2.1 for predicting none. HSE06's thermodynamic levels in two silicate glasses failed against redox potentials in melts: under 80% of pairs were in order, and changes were worse than predicting none. A melt compensates each charge and these cells don't, and the errors follow the defect's charge, by about 1 eV for each unit.", "definitions": "A level is the Fermi level at which two relaxed charges are equal in energy, whatever barrier lies between them. A vertical level keeps the atoms of its first charge, and has no attraction between electron and hole. Each method's edges are its own highest filled and lowest empty levels of the same cell with nothing added. They can be tail states, and they and the film's own traps can lie on the miscoordinated atoms that a fast quench leaves. U is the level at which a charge gains an electron less that at which it loses one. It is given only at sites where every carrier is on or beside the defect, so its mean needn't be the difference of the mean levels. A carrier counts as spread if under about half of it lies in a sphere of 15 atoms' volume. So small a cell can't hold a shallow, hydrogen-like state. A state with no unpaired electron is spin-restricted. Each method has its own state of each charge, which is the lowest that it found, except that one with a spread carrier has to be 0.7 eV lower to count, and one with a carrier trapped elsewhere 0.5 eV. Charges that weren't tried can be lower, as the film itself can trap further carriers. A bond is any contact within 0.45 Å of the covalent radii's sum that no third atom bridges at over 80°. Formation energies have the Fermi level at the method's own valence edge, and exchange atoms with H₂ molecules. They leave out what the glass itself gained, where undoing the defect shows a gain. An atom's spin or share is that in its Voronoi cell.", "charges_tried": ["+1", "0", "−1"], "site": "8 of 12", "place_angstrom": [7.99, 2.34, 10.15], "the_host_cells_atoms_by_number_of_bonds_in_r2scan": {"Hf": {"6": 9, "7": 20, "8": 6, "9": 1}, "O": {"2": 1, "3": 37, "4": 32, "5": 2}}, "structure_before_relaxing_made_from_the_r2scan_host": {"lattice_angstrom": [[10.716, 0.198, -0.135], [0.195, 10.856, 0.181], [-0.131, 0.181, 10.721]], "positions_angstrom": {"Hf1": [1.67, 3.96, 5.41], "Hf2": [6.84, 9.04, 3.73], "Hf3": [1.4, 0.49, 5.13], "Hf4": [10.37, 1.7, 2.47], "Hf5": [6.75, 5.89, 2.44], "Hf6": [5.94, 1.47, 8.75], "Hf7": [9.3, 11.17, 10.78], "Hf8": [10.06, 5.91, 7.61], "Hf9": [9.34, 3.9, 4.69], "Hf10": [2.89, 4.46, 9.14], "Hf11": [5.9, 4.32, 7.35], "Hf12": [5.94, 4.17, 10.67], "Hf13": [2.96, 1.64, 7.52], "Hf14": [10.06, 9.2, 4.92], "Hf15": [5.26, 6.97, 9.06], "Hf16": [3.14, 9.58, 9.57], "Hf17": [7.66, 6.71, 5.67], "Hf18": [6.6, 9.41, 0.5], "Hf19": [2.44, 4.19, 1.81], "Hf20": [4.82, 9.37, 6.46], "Hf21": [9.97, 4.2, 0.06], "Hf22": [1.61, 8.99, 2.24], "Hf23": [10.19, 6.52, 2.88], "Hf24": [7.77, 9.19, 8.01], "Hf25": [6.88, 1.93, 2.2], "Hf26": [0.23, 10.12, 8.13], "Hf27": [4.4, 6.13, 4.87], "Hf28": [4.11, 7.13, 1.28], "Hf29": [2.0, 7.46, 6.84], "Hf30": [1.72, 1.21, 0.14], "Hf31": [8.98, 7.84, 10.76], "Hf32": [9.47, 2.66, 7.6], "Hf33": [4.57, 2.64, 4.63], "Hf34": [1.31, 6.86, 10.36], "Hf35": [4.22, 10.75, 2.73], "Hf36": [7.54, 0.67, 5.51], "O37": [5.91, 6.32, 6.53], "O38": [1.08, 9.46, 6.24], "O39": [8.3, 10.36, 4.19], "O40": [10.89, 7.74, 1.1], "O41": [1.42, 5.94, 8.25], "O42": [3.9, 3.96, 0.49], "O43": [8.36, 4.91, 6.44], "O44": [4.77, 8.72, 10.52], "O45": [1.63, 2.27, 1.87], "O46": [2.92, 12.92, 5.52], "O47": [9.86, 4.17, 8.78], "O48": [5.77, 6.01, 0.48], "O49": [3.08, 4.05, 3.8], "O50": [10.38, 2.18, 0.23], "O51": [2.34, 2.45, 9.4], "O52": [8.77, 2.79, 3.06], "O53": [10.02, 6.48, 9.68], "O54": [5.26, 10.09, 4.49], "O55": [4.22, 5.5, 7.98], "O56": [8.57, 6.46, 1.55], "O57": [6.48, 1.84, 4.32], "O58": [3.57, 8.38, 7.98], "O59": [6.67, 10.97, 7.29], "O60": [7.33, 10.84, 9.79], "O61": [0.13, 5.08, 4.43], "O62": [7.0, 8.8, 5.87], "O63": [0.42, 2.4, 4.34], "O64": [8.83, 2.14, 5.75], "O65": [1.35, 4.74, 10.56], "O66": [10.68, 10.97, 4.02], "O67": [6.36, 8.0, 1.96], "O68": [7.37, 2.75, 7.96], "O69": [8.59, 9.35, 1.06], "O70": [3.64, 8.67, 2.54], "O71": [2.53, 3.62, 7.25], "O72": [4.54, 1.8, 2.78], "O73": [8.55, 0.98, 1.52], "O74": [10.65, 4.05, 6.44], "O75": [2.51, 5.83, 5.66], "O76": [3.22, 0.0, 0.67], "O77": [6.55, 5.36, 8.98], "O78": [4.63, 5.95, 2.85], "O79": [8.79, 7.82, 4.11], "O80": [1.26, 8.44, 8.75], "O81": [4.18, 0.38, 8.78], "O82": [0.54, 10.55, 1.32], "O83": [3.32, 10.74, 6.54], "O84": [2.19, -0.24, 3.37], "O85": [8.21, 5.38, 3.88], "O86": [5.37, 4.34, 5.25], "O87": [2.31, 6.24, 1.68], "O88": [6.34, 3.89, 2.11], "O89": [6.27, 7.04, 4.18], "O90": [4.9, 2.24, 6.76], "O91": [5.87, 8.63, 8.04], "O92": [10.81, 4.87, 1.8], "O93": [6.27, 1.91, 0.17], "O94": [0.72, 1.14, 7.0], "O95": [8.09, 4.01, 0.23], "O96": [6.27, 10.57, 2.16], "O97": [10.72, 7.36, 6.23], "O98": [2.37, 8.43, 0.4], "O99": [3.75, 7.97, 5.53], "O100": [9.25, 10.14, 6.7], "O101": [8.51, 7.34, 7.49], "O102": [0.61, 8.02, 3.7], "O103": [9.55, 9.42, 9.36], "O104": [4.92, 3.32, 8.99], "O105": [7.22, 8.08, 9.89], "O106": [3.35, 6.57, 10.04], "O107": [1.63, 10.9, 9.43], "O108": [9.58, 1.03, 8.72], "H109": [7.99, 2.34, 10.15]}}, "gap_in_hse06_ev": 5.43, "gap_in_r2scan_ev": 4.33, "levels": [{"charges": "+1/0", "above_valence_edge_in_hse06_ev": 5.05, "below_conduction_edge_in_hse06_ev": 0.38, "above_valence_edge_in_r2scan_ev": 4.18}, {"charges": "0/−1", "above_valence_edge_in_hse06_ev": 2.75, "below_conduction_edge_in_hse06_ev": 2.68, "above_valence_edge_in_r2scan_ev": 1.96}, {"charges": "+1/−1", "above_valence_edge_in_hse06_ev": 3.9, "below_conduction_edge_in_hse06_ev": 1.53, "above_valence_edge_in_r2scan_ev": 3.07}], "vertical_levels": [{"from_charge": "−1", "to_charge": "0", "above_valence_edge_in_hse06_ev": 0.24, "below_conduction_edge_in_hse06_ev": 5.19}], "u_by_charge_in_hse06_ev": {"0": -2.3}, "states_in_hse06": [{"charge": "+1", "unpaired_electrons": 0, "carriers": "on or beside the defect", "lowest_of_the_charges_tried_at_fermi_levels": "below 3.90 eV", "formation_energy_in_hse06_ev": -3.47, "formation_energy_in_r2scan_ev": -2.58, "correction_included_in_hse06_ev": 0.11, "bonds_of_the_added_H": "O at 1.00 Å", "unpaired_electrons_tried_in_either_method": [0], "starts": {"HSE06": 1, "r²SCAN": 26}, "largest_force_ev_per_angstrom": 0.042, "relaxed_positions_of_atoms_that_moved_over_0.15_angstrom": {"Hf12": [5.73, 4.12, 10.73], "Hf21": [10.13, 4.19, 0.05], "O95": [8.11, 4.3, 0.0], "H109": [7.74, 4.92, 9.87]}}, {"charge": "0", "unpaired_electrons": 1, "carriers": "on or beside the defect", "formation_energy_in_hse06_ev": 1.58, "formation_energy_in_r2scan_ev": 1.59, "bonds_of_the_added_H": "O at 0.99 Å", "atoms_with_most_spin": [{"atom": "Hf7", "spin": 0.41, "from_the_added_atom_angstrom": 2.7, "bonds": "O at 2.01, O at 2.09, O at 2.16, O at 2.24, O at 2.27, O at 2.34, O at 2.51 Å"}, {"atom": "H109", "spin": 0.19}], "other_minima": [{"uncorrected_energy_over_this_in_hse06_ev": -0.44, "unpaired_electrons": 1, "carriers": "some trapped elsewhere in the film"}], "unpaired_electrons_tried_in_either_method": [1], "starts": {"HSE06": 2, "r²SCAN": 24}, "largest_force_ev_per_angstrom": 0.044, "relaxed_positions_of_atoms_that_moved_over_0.15_angstrom": {"Hf7": [9.21, 11.26, 10.71], "Hf12": [5.74, 4.13, 10.7], "Hf21": [9.99, 4.4, 0.12], "Hf32": [9.35, 2.74, 7.68], "O50": [10.4, 2.35, 0.28], "O56": [8.68, 6.19, 1.35], "O95": [8.07, 3.68, 0.13], "H109": [8.04, 2.96, 10.48]}}, {"charge": "−1", "unpaired_electrons": 0, "lowest_of_the_charges_tried_at_fermi_levels": "above 3.90 eV", "formation_energy_in_hse06_ev": 4.33, "formation_energy_in_r2scan_ev": 3.55, "correction_included_in_hse06_ev": 0.06, "bonds_of_the_added_H": "Hf at 1.95, Hf at 2.28, Hf at 2.38 Å", "unpaired_electrons_tried_in_either_method": [0], "starts": {"HSE06": 2, "r²SCAN": 18}, "largest_force_ev_per_angstrom": 0.02, "relaxed_positions_of_atoms_that_moved_over_0.15_angstrom": {"Hf7": [9.15, 11.38, 10.61], "Hf11": [5.67, 4.33, 7.33], "Hf32": [9.17, 2.77, 7.76], "O47": [9.73, 4.29, 8.83], "O68": [7.15, 2.87, 7.71], "O83": [3.45, 10.76, 6.45], "O94": [0.96, 1.03, 6.97], "O95": [8.02, 4.17, 0.37], "O108": [9.76, 1.07, 8.57], "H109": [8.09, 2.08, 9.65]}}]}